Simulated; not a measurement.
{"formula": "Mg4IrPdSi2", "space_group": "P-6m2", "property": "surface energy and work function", "of": {"face": "(0 0 0 1)", "terminations": ["Mg, with IrSi at 1.40 Å beneath it as cut", "Mg, with PdSi at 1.45 Å beneath it as cut"]}, "method": {"name": "r²SCAN on a slab", "program": "dft", "known_error": "In our r²SCAN tests, work functions were 0.2 eV too low on average and up to 0.7 (37 faces of 16 crystals), and five elements' mean surface energies within 21% of measurement; compounds' are untested."}, "notes": ["The surface stress is rough: in our test on one face of a metal, it went from 0.8 to 1.9 N/m with the mesh and the thickness.", "The cut breaks 19.4 Mg–Mg (2.86 Å), 6.5 Mg–Ir (2.89 Å) and 6.5 Mg–Pd (2.94 Å) bonds per nm², for the two new faces together.", "The slab's two sides differ, so its energy and stress are their means, and any pair of numbers is in the order of the terminations.", "The slab is bare and stoichiometric. A learned potential (PET-OMat) chose its cut and starting positions, from which r²SCAN relaxed it, with its middle held. A reconstruction may have been missed, and no other thickness was tried.", "The values leave out spin–orbit coupling."], "caution": "Some of these results are doubtful; see the notes after them.", "structure": {"cell": {"a": 4.23, "c": 8.682}, "sites": [["Mg", "2g", 0, 0, 0.3328], ["Mg", "2h", "1/3", "2/3", 0.161], ["Ir", "1a", 0, 0, 0], ["Pd", "1d", "1/3", "2/3", 0.5], ["Si", "1e", "2/3", "1/3", 0], ["Si", "1f", "2/3", "1/3", 0.5]], "relaxed_in": "r²SCAN", "starting_structure": "a calculated one from the Open Quantum Materials Database", "slab": {"atoms": 16, "thickness_A": 17.4, "surface_cell": {"a": 4.23, "b": 4.23, "gamma": 120.0}}}, "values": {"mean_surface_energy_J_per_m2": 0.87, "work_function_eV": [2.41, 2.09], "mean_tensile_surface_stress_averaged_over_directions_N_per_m": 1.0, "outer_atoms_move_out_from_slab_middle_A": [{"Mg": -0.04}, {"Mg": -0.14}]}, "ground_state": {"method": "r²SCAN", "program": "dft", "energy_above_hull_meV_per_atom": 5, "magnetic_order": "none"}, "notes_on_the_results": {"notes": ["The final run, on a finer mesh than the relaxation's, leaves forces of up to 0.10 eV/Å, so the moves are rough."]}, "run_times": {"this_property": ["The learned potential PET-OMat, first guess at the structure, which DFT may not use (8 atoms): 6 s on 4 vCPUs (Intel Xeon).", "The learned potential PET-OMat, screening and relaxations of candidate slabs, 3 runs (at most 112 atoms): from 83 s (1 face) to 6.3 min (13 faces) on 16 vCPUs (AMD EPYC), summing to 9.2 min.", "r²SCAN relaxation in a fixed cell, 5 runs (cell with vacuum): from 19 s (16 atoms, 81 k-points, 5 steps) to 3.1 min (64 atoms, 20 k-points, 5 steps) on 16 vCPUs (Intel Xeon), summing to 6.3 min.", "r²SCAN single point, 4 runs: from 20 s (8 atoms, 1,352 k-points) to 1.9 min (8 atoms, 1,560 k-points) on 4 vCPUs (Intel Xeon), summing to 4.0 min.", "r²SCAN single point, 5 runs: from 19 s (24 atoms, 91 k-points, cell with vacuum) to 3.8 min (64 atoms, 42 k-points, cell with vacuum) on 16 vCPUs, summing to 8.4 min.", "Together these used 6.7 vCPU-hours.", "These runs were for 5 cuts of its faces together."]}}